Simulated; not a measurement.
{"formula": "NiNbO4", "space_group": "I4_1md", "property": "infrared spectrum", "method": {"name": "r²SCAN+U (U = 2.4 eV on Ni), from the harmonic vibrations at Γ and the Born charges, with those charges from Berry phases, and with the electronic permittivity in HSE06", "program": "dft", "known_error": "In our tests of r²SCAN on 200 measured infrared and Raman lines of 41 crystals, half of the frequencies were within 1.6% and nine in ten within 7%, soft ones worst, but no intensity was compared with a measurement; none of those tests was on a magnet."}, "notes": ["In our tests HSE06's electronic permittivity was 5% below the measured one in MnO, and 7 to 25% below PBEsol+U's in four oxides.", "By symmetry, the optical modes are 6B1 + 2B2, seen in Raman spectra alone; 5A1 + 9E, seen in both Raman and infrared spectra; and 2A2, seen in neither.", "Only a few kinds of bond are examined in naming a mode's motion, so it may also stretch others.", "The lines are at their harmonic, transverse frequencies. Stability away from Γ wasn't calculated. Intensities are areas, averaged over directions and for a mole of the formula as it's written. A relative one has the largest as 100, and is null where symmetry forbids the line. Brackets give the direction of the field that is absorbed. Only the main shares of the kinetic energy are given.", "The remaining notes are on the crystal's structure and ground state.", "In our tests on oxides, the gap in r²SCAN with a U missed measured ones by 0.5 eV on average, and was about as often too wide as too narrow.", "r²SCAN+U can choose the wrong magnetic order, or give one to a crystal that really has none."], "caution": "Some of these results are doubtful; see the notes after them.", "structure": {"cell": {"a": 6.622, "c": 5.869}, "sites": [["Ni", "4a", 0, 0, 0], ["Nb", "4a", 0, 0, 0.4952], ["O", "8b", 0, 0.1899, 0.2461], ["O", "8b", 0, 0.1967, 0.7572]], "relaxed_in": "r²SCAN+U (U = 2.4 eV on Ni)", "starting_structure": "a calculated one from the Alexandria database"}, "values": {"infrared_active_lines": 14, "strongest_line_cm-1": 390, "its_intensity_km_per_mol": 1898, "total_intensity_km_per_mol": 8234, "highest_polar_longitudinal_frequency_cm-1": 793, "lines": [{"frequency_cm-1": 86, "symmetry": "E (⊥ c)", "relative_intensity": 63, "raman_active": true, "kinetic_energy": "Nb 51%, O 27%, Ni 22%"}, {"frequency_cm-1": 131, "symmetry": "B2", "relative_intensity": null, "raman_active": true, "kinetic_energy": "O 100%"}, {"frequency_cm-1": 157, "symmetry": "B1", "relative_intensity": null, "raman_active": true, "kinetic_energy": "Nb 73%, Ni 19%"}, {"frequency_cm-1": 164, "symmetry": "E (⊥ c)", "relative_intensity": 26, "raman_active": true, "kinetic_energy": "O 44%, Nb 41%"}, {"frequency_cm-1": 234, "symmetry": "E (⊥ c)", "relative_intensity": 19, "raman_active": true, "kinetic_energy": "Ni 62%, O 37%"}, {"frequency_cm-1": 268, "symmetry": "A2", "relative_intensity": null, "raman_active": false, "kinetic_energy": "O 100%"}, {"frequency_cm-1": 271, "symmetry": "B2", "relative_intensity": null, "raman_active": true, "kinetic_energy": "O 100%"}, {"frequency_cm-1": 291, "symmetry": "E (⊥ c)", "relative_intensity": 2, "raman_active": true, "kinetic_energy": "Nb 52%, O 30%, Ni 18%"}, {"frequency_cm-1": 297, "symmetry": "B1", "relative_intensity": null, "raman_active": true, "kinetic_energy": "Ni 53%, O 29%, Nb 18%"}, {"frequency_cm-1": 299, "symmetry": "A1 (∥ c)", "relative_intensity": 58, "raman_active": true, "kinetic_energy": "Nb 49%, O 31%, Ni 20%"}, {"frequency_cm-1": 307, "symmetry": "E (⊥ c)", "relative_intensity": 21, "raman_active": true, "kinetic_energy": "O 68%, Ni 30%"}, {"frequency_cm-1": 390, "symmetry": "A1 (∥ c)", "relative_intensity": 100, "raman_active": true, "kinetic_energy": "O 87%", "motion": "stretches Nb–O and Ni–O"}, {"frequency_cm-1": 395, "symmetry": "A2", "relative_intensity": null, "raman_active": false, "kinetic_energy": "O 100%"}, {"frequency_cm-1": 416, "symmetry": "E (⊥ c)", "relative_intensity": 2, "raman_active": true, "kinetic_energy": "O 91%", "motion": "stretches Ni–O"}, {"frequency_cm-1": 470, "symmetry": "B1", "relative_intensity": null, "raman_active": true, "kinetic_energy": "O 97%", "motion": "stretches Ni–O"}, {"frequency_cm-1": 471, "symmetry": "A1 (∥ c)", "relative_intensity": 13, "raman_active": true, "kinetic_energy": "O 59%, Ni 39%", "motion": "stretches Ni–O"}, {"frequency_cm-1": 495, "symmetry": "B1", "relative_intensity": null, "raman_active": true, "kinetic_energy": "O 76%, Ni 23%", "motion": "stretches Ni–O"}, {"frequency_cm-1": 496, "symmetry": "E (⊥ c)", "relative_intensity": 0, "raman_active": true, "kinetic_energy": "O 97%"}, {"frequency_cm-1": 528, "symmetry": "E (⊥ c)", "relative_intensity": 87, "raman_active": true, "kinetic_energy": "O 83%, Ni 17%", "motion": "stretches Nb–O and Ni–O"}, {"frequency_cm-1": 570, "symmetry": "E (⊥ c)", "relative_intensity": 2, "raman_active": true, "kinetic_energy": "O 94%", "motion": "stretches Nb–O"}, {"frequency_cm-1": 574, "symmetry": "A1 (∥ c)", "relative_intensity": 20, "raman_active": true, "kinetic_energy": "O 97%", "motion": "stretches Nb–O"}, {"frequency_cm-1": 610, "symmetry": "B1", "relative_intensity": null, "raman_active": true, "kinetic_energy": "O 91%", "motion": "stretches Nb–O"}, {"frequency_cm-1": 731, "symmetry": "A1 (∥ c)", "relative_intensity": 20, "raman_active": true, "kinetic_energy": "O 96%", "motion": "stretches Nb–O"}, {"frequency_cm-1": 814, "symmetry": "B1", "relative_intensity": null, "raman_active": true, "kinetic_energy": "O 100%", "motion": "stretches Nb–O"}]}, "ground_state": {"method": "r²SCAN+U", "program": "dft", "energy_above_hull_meV_per_atom": 110, "magnetic_order": "ferromagnetic"}, "notes_on_the_results": {"notes": ["The second strongest line, at 528 cm⁻¹, is 87% as strong as the strongest, so a small error could make them change places.", "The Born charges, as means over directions and each element's atoms, are 1.99 for Ni, 7.77 for Nb and −2.44 for O. A line's dipole needn't follow from the mean Born charges, since their principal values run from 0.81 to 2.69 for Ni, from 4.78 to 10.17 for Nb and from −4.63 to −1.11 for O.", "The remaining notes are on the crystal's structure and ground state.", "Another structure of this formula, one built by analogy with a form of FeNbO₄, in space group C2/m, lies 5 meV per atom below the crystal."]}, "run_times": {"this_property": ["r²SCAN+U finite-difference Γ-point phonons with their ground state (12 atoms, 192 k-points, spin-polarised): 4.2 min on 16 vCPUs (Intel Xeon).", "r²SCAN+U single point with Berry-phase polarisation (12 atoms, 7×7×7 k-mesh, spin-polarised): 33 s on 4 vCPUs (Intel Xeon).", "r²SCAN+U single point with Berry-phase polarisation, 14 runs (12 atoms, 7×7×7 k-mesh, spin-polarised): 15 to 57 s each on 16 vCPUs (Intel Xeon), summing to 7.5 min.", "HSE06 single point (12 atoms, 4×4×4 k-mesh, spin-polarised): 86 s on 16 vCPUs (Intel Xeon).", "HSE06 DFPT permittivity and Born charges with their ground state (12 atoms, 4×4×4 k-mesh, further k-points of its own for the field's response, spin-polarised): 3.4 min on 32 vCPUs (Intel Xeon).", "Together these used 5.3 vCPU-hours."]}}